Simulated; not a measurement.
{"formula": "Sc6Mg5Al", "space_group": "Cmmm", "property": "Bader charges", "method": {"name": "r²SCAN, with Bader's analysis of the density", "program": "our DFT code", "known_error": "In our tests on over 100 crystals, our DFT code's and VASP's mean charges of an element differed by 0.01 e in the median, and by about 0.3 e at most, in perchlorates, where our DFT code's match a calculation with all the electrons."}, "notes": ["Sites are numbered by element in the order of the structure's list, and are given only where an element's atoms differ by 0.05 e or more.", "A Bader charge is not an oxidation state: in a salt it's usually smaller, and in an alloy it also counts how the atoms share the space.", "Our own script averages the atoms' charges, and gives any maximum of the density on a bond between two like atoms of a non-metal or metalloid to those atoms.", "Electrons between the atoms, as in an electride, count as an atom's unless the density has a maximum there."], "structure": {"cell": {"a": 5.024, "b": 15.094, "c": 7.109}, "sites": [["Sc", "4k", 0, 0, 0.26], ["Sc", "8n", 0, 0.3382, 0.2566], ["Mg", "2b", 0.5, 0, 0], ["Mg", "4i", 0, 0.1681, 0], ["Mg", "4j", 0, 0.1707, 0.5], ["Al", "2c", 0.5, 0, 0.5]], "relaxed_in": "r²SCAN", "starting_structure": "a calculated one from the Alexandria database"}, "values": {"mean_charges_e": {"Sc": 1.03, "Mg": -0.52, "Al": -3.17}, "charges_of_unlike_sites_e": {"Sc1": 1.08, "Sc2": 1.0, "Mg1": -0.72, "Mg2": -0.63, "Mg3": -0.31}, "mean_basin_volumes_Å3": {"Sc": 16.9, "Mg": 24.2, "Al": 44.1}, "electrons_outside_the_atoms_per_formula_unit": 0.39}, "ground_state": {"method": "r²SCAN", "program": "our DFT code", "energy_above_hull_meV_per_atom": 1, "magnetic_order": "none"}, "notes_on_the_results": {"notes": ["The density has maxima away from the nuclei, whose 0.39 electrons per formula unit belong to no atom."]}, "run_times": {"this_property": ["Our DFT code, r²SCAN single point with Bader charges (12 atoms, 320 k-points): 40 s on 4 vCPUs (AMD EPYC)."]}}